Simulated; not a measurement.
{"material": "amorphous SiO₂/largely crystalline HfO₂ with an oxide layer of 75% Ga and 25% Be", "family": "dipole layers between amorphous silica and largely crystalline hafnia", "design": {"dopant": "Be", "codopant": "Ga", "share": 75}, "added_cations_1e14_per_cm2": {"Be": 1.81, "Ga": 5.44}, "method": "Learned potentials made this structure. NEP89 quenched the two films, and PET-MAD relaxed them, and then, with every mass set to 25 u, melted the middle of the stack at 5000 K, held it at 3200 K for 4.5 ps, cooled it to 1400 K in 9 ps and then to 100 K, and relaxed it. r²SCAN at 500 eV (PAW, Γ point, dipole correction) then relaxed it for up to 12 steps, towards 0.12 eV/Å. Atoms tagged 0 stayed where the potentials put them, and those tagged 2 moved as one body. The undoped stacks' and crystalline oxides' values were calculated beforehand in the DFT code, with the same PAW files. A threshold shift is the vacuum step of a blank, which is the same stack with a layer of HfO₂, less this stack's.", "check_against_measurements": "This method missed its check: for six elements, differences between mean shifts were 0.32 V off, where 0.25 was allowed and predicting no change gives 0.44. That supports a large change's direction, and not its size. The other quantities are unchecked. No measured shift was compared for Be. No measured shift was compared for Ga.", "limits": "There is no silicon channel, gate metal or fixed charge, and the layer was put at the interface by hand. The potentials have no explicit long-range electrostatics. PET-MAD's energies favour large dipoles more than r²SCAN's do, so it probably exaggerates differences between layers. The slab's free faces can set its gap. The melt's height is fixed by an assumed volume for each oxide, which the added thickness mostly repeats.", "note": "This is one small glass. Its step scatters from glass to glass by 0.6 to 1.2 V, depending on the layer, so only the mean of many is a prediction. A state's shares are as the DFT code divides it among the atoms, and another division would give other shares.", "zero_of_the_shifts": "The blank only adds HfO₂ to HfO₂, which should shift nothing, yet its vacuum step lies 0.26 ± 0.05 V from that of the stack with no layer, for an unknown cause. So the zero of these shifts is unsure by about that much, and those from the blank were mostly more negative than the measured ones.", "threshold_shift_of_all_cells_V": {"mean": 0.163, "standard_error": 0.08, "cells": 128, "mean_from_the_stack_with_no_layer": 0.428}, "r2SCAN": {"vacuum_step_hafnia_less_silica_eV": -1.206, "slab_gap_eV": 4.004, "highest_filled_state_shares": {"O": 0.94, "Si": 0.03, "Hf": 0.01, "Ga": 0.0, "Be": 0.02}, "lowest_empty_state_shares": {"O": 0.46, "Si": 0.01, "Hf": 0.48, "Ga": 0.04, "Be": 0.0}, "threshold_shift_V": 0.24, "largest_force_left_eV_per_angstrom": 0.116, "dopants": {"Be": {"effective_coordination_number": 2.72, "oxygen_bond_angstrom": 1.55, "share_of_its_oxygens_on_Si": 0.33, "share_of_its_oxygens_on_Hf": 0.67}, "Ga": {"effective_coordination_number": 3.9, "oxygen_bond_angstrom": 1.848, "share_of_its_oxygens_on_Si": 0.43, "share_of_its_oxygens_on_Hf": 0.76}}, "Si_O_Si_bridges": 42, "oxygens_on_one_Si": 12, "O_O_bonds": 0}, "HSE06_on_that_structure": {"vacuum_step_hafnia_less_silica_eV": -1.296, "slab_gap_eV": 5.14}, "structure_from_the_learned_potentials": {"cell_angstrom": [10.5, 10.5, 28.0], "elements": "O Si Si Si O O O Si O O O O O O O Si O O Si Si O O Si O O Si O O Si O Si O Si O Si O O O Si O O O O O Si Si O O O Si O O O O Si O O Si O O O O O Si O Si O Si Si Si O O O O Hf O O O Hf Hf O Hf O Hf Hf O O Hf O O O O Hf O O O O Hf Hf O O O Hf O O Hf O O O O Hf O Hf Hf O O Hf Hf Hf O O O O O O O O O Hf O O Hf Hf Hf Hf O O O O Hf O O O O O O Ga O Be Ga Ga O O O O Ga O Ga O O Be O Ga", "tags": "0001010110010101001110110111000101111000000100001001010101111010110001011212121111122222121211121222222211212221121212112122121111212212112221111111111111111111111", "positions_angstrom": [[7.743, 0.365, 5.383], [9.655, 6.299, 8.002], [7.18, 1.645, 6.258], [8.979, 6.524, 10.937], [1.966, 5.513, 5.585], [2.74, 4.192, 9.42], [10.245, 7.582, 7.217], [3.182, 8.393, 9.611], [2.018, 2.132, 10.711], [6.762, 8.245, 5.189], [7.498, 1.3, 7.836], [0.178, 0.261, 10.802], [8.402, 5.485, 7.351], [6.081, 10.16, 12.299], [0.429, 5.288, 7.924], [9.691, 0.318, 12.096], [3.124, 0.401, 6.61], [3.268, 7.054, 7.348], [1.35, 7.459, 11.922], [2.311, 3.716, 10.871], [7.558, 7.017, 11.547], [9.973, 4.476, 5.632], [6.702, 6.637, 12.918], [5.068, 6.425, 12.601], [5.882, 6.712, 7.176], [0.285, 6.219, 15.537], [8.802, 9.404, 12.105], [7.199, 9.975, 9.919], [1.796, 0.036, 7.48], [5.55, 1.588, 6.059], [4.544, 6.226, 7.934], [8.863, 4.897, 10.782], [3.195, 3.532, 8.026], [9.203, 6.961, 9.401], [9.943, 3.808, 11.196], [8.261, 1.146, 11.732], [9.47, 3.365, 12.703], [1.057, 1.199, 8.374], [6.973, 10.341, 8.385], [4.412, 6.795, 5.049], [4.245, 4.676, 7.552], [9.366, 8.758, 5.197], [4.045, 2.17, 8.135], [3.549, 4.158, 11.897], [7.913, 9.271, 5.778], [8.308, 4.665, 5.954], [7.144, 5.593, 5.15], [2.264, 9.379, 8.525], [0.951, 4.412, 11.382], [2.872, 6.86, 5.77], [5.365, 10.351, 8.027], [4.306, 7.082, 9.36], [7.734, 9.245, 7.426], [1.281, 8.8, 12.829], [6.051, 6.814, 5.564], [10.06, 2.66, 10.057], [7.751, 3.126, 5.928], [7.49, 10.204, 11.478], [1.651, 10.456, 15.587], [1.955, 7.686, 10.448], [4.014, 9.374, 10.549], [1.903, 3.441, 7.014], [6.943, 7.826, 13.986], [0.908, 4.65, 6.491], [9.383, 6.631, 14.947], [3.736, 5.566, 12.888], [0.64, 10.018, 6.508], [0.274, 8.526, 6.017], [4.538, 0.976, 7.177], [0.722, 1.51, 9.928], [1.712, 7.989, 5.379], [10.318, 6.881, 11.801], [7.623, 8.501, 16.785], [2.189, 5.716, 21.129], [6.98, 10.419, 17.068], [10.162, 2.22, 20.923], [8.749, 0.756, 17.659], [2.19, 9.216, 21.132], [5.362, 2.316, 18.862], [9.973, 5.456, 18.884], [10.45, 2.166, 16.319], [1.929, 7.473, 17.681], [0.115, 8.85, 17.842], [3.656, 9.215, 22.53], [6.32, 0.472, 21.428], [7.435, 2.223, 21.13], [4.908, 5.721, 20.946], [6.32, 7.47, 21.428], [10.343, 0.903, 13.427], [4.951, 0.469, 22.902], [8.811, 7.154, 18.938], [7.766, 3.972, 22.946], [0.08, 0.122, 17.053], [6.164, 4.061, 19.374], [6.027, 7.803, 19.236], [7.433, 9.222, 21.133], [0.925, 4.786, 15.018], [3.656, 2.214, 22.53], [8.912, 2.22, 22.51], [10.205, 7.47, 22.877], [7.764, 0.473, 22.945], [10.161, 5.719, 20.923], [3.655, 5.715, 22.528], [4.907, 9.22, 20.947], [0.826, 7.216, 19.379], [2.095, 2.638, 18.396], [2.508, 7.464, 22.946], [4.439, 1.0, 14.783], [2.508, 3.965, 22.946], [4.951, 7.466, 22.903], [1.076, 0.465, 21.411], [3.783, 3.706, 18.816], [4.662, 5.576, 18.714], [1.076, 3.965, 21.408], [1.063, 0.943, 18.622], [2.507, 0.465, 22.951], [3.93, 2.484, 13.394], [8.912, 5.719, 22.51], [8.474, 2.696, 16.918], [2.68, 2.764, 16.473], [10.206, 3.967, 22.879], [0.959, 4.054, 19.248], [10.203, 0.47, 22.878], [4.951, 3.969, 22.904], [3.075, 5.727, 17.111], [4.908, 2.222, 20.947], [6.077, 0.328, 19.217], [7.249, 0.208, 15.161], [4.505, 9.168, 18.882], [8.731, 4.202, 18.078], [2.19, 2.214, 21.132], [3.409, 0.452, 16.435], [1.075, 7.466, 21.408], [8.912, 9.22, 22.51], [0.151, 2.67, 14.356], [7.435, 5.72, 21.131], [6.516, 2.087, 17.184], [3.545, 7.345, 18.991], [7.766, 7.47, 22.945], [6.32, 3.971, 21.429], [10.161, 9.22, 20.923], [5.07, 9.799, 16.962], [2.812, 9.283, 17.599], [0.324, 6.036, 17.164], [6.152, 2.509, 13.399], [9.742, 9.442, 15.264], [8.371, 8.199, 15.054], [2.021, 2.612, 13.8], [10.024, 8.22, 19.111], [0.886, 9.074, 14.546], [7.668, 3.537, 13.474], [3.694, 1.168, 18.34], [6.07, 5.899, 17.406], [1.404, 7.464, 15.49], [3.841, 4.696, 14.292], [6.114, 0.707, 13.894], [2.387, 6.418, 12.707], [7.236, 7.154, 17.975], [7.202, 5.222, 13.423], [4.066, 1.16, 12.081], [4.55, 10.349, 11.507], [8.575, 3.205, 15.026], [2.69, 4.524, 15.761]]}, "structure_after_r2SCAN": {"cell_angstrom": [10.5, 10.5, 28.0], "elements": "O Si Si Si O O O Si O O O O O O O Si O O Si Si O O Si O O Si O O Si O Si O Si O Si O O O Si O O O O O Si Si O O O Si O O O O Si O O Si O O O O O Si O Si O Si Si Si O O O O Hf O O O Hf Hf O Hf O Hf Hf O O Hf O O O O Hf O O O O Hf Hf O O O Hf O O Hf O O O O Hf O Hf Hf O O Hf Hf Hf O O O O O O O O O Hf O O Hf Hf Hf Hf O O O O Hf O O O O O O Ga O Be Ga Ga O O O O Ga O Ga O O Be O Ga", "tags": "0001010110010101001110110111000101111000000100001001010101111010110001011212121111122222121211121222222211212221121212112122121111212212112221111111111111111111111", "positions_angstrom": [[7.743, 0.365, 5.383], [9.655, 6.299, 8.002], [7.18, 1.645, 6.258], [9.047, 6.316, 10.957], [1.966, 5.513, 5.585], [2.736, 4.09, 9.461], [10.245, 7.582, 7.217], [3.168, 8.334, 9.592], [2.086, 1.913, 10.698], [6.762, 8.245, 5.189], [7.498, 1.3, 7.836], [0.222, 0.051, 10.767], [8.402, 5.485, 7.351], [6.131, 9.868, 12.314], [0.429, 5.288, 7.924], [9.74, 0.019, 12.063], [3.124, 0.401, 6.61], [3.268, 7.054, 7.348], [1.441, 7.208, 11.881], [2.384, 3.485, 10.891], [7.604, 6.725, 11.57], [9.973, 4.476, 5.632], [6.754, 6.255, 12.908], [5.126, 6.102, 12.6], [5.882, 6.712, 7.176], [0.32, 5.69, 15.533], [8.83, 9.124, 11.966], [7.177, 9.94, 9.909], [1.796, 0.036, 7.48], [5.55, 1.588, 6.059], [4.544, 6.226, 7.934], [8.981, 4.694, 10.809], [3.195, 3.532, 8.026], [9.222, 6.856, 9.445], [10.025, 3.598, 11.288], [8.311, 0.902, 11.813], [9.573, 3.07, 12.77], [1.057, 1.199, 8.374], [6.973, 10.341, 8.385], [4.412, 6.795, 5.049], [4.245, 4.676, 7.552], [9.366, 8.758, 5.197], [4.045, 2.17, 8.135], [3.643, 3.859, 11.897], [7.913, 9.271, 5.778], [8.308, 4.665, 5.954], [7.144, 5.593, 5.15], [2.264, 9.379, 8.525], [1.041, 4.157, 11.474], [2.872, 6.86, 5.77], [5.365, 10.351, 8.027], [4.321, 7.039, 9.358], [7.734, 9.245, 7.426], [1.403, 8.498, 12.852], [6.051, 6.814, 5.564], [10.091, 2.464, 10.138], [7.751, 3.126, 5.928], [7.514, 9.997, 11.471], [1.73, 9.892, 15.625], [1.962, 7.556, 10.399], [3.999, 9.284, 10.548], [1.903, 3.441, 7.014], [6.999, 7.391, 14.025], [0.908, 4.65, 6.491], [9.41, 6.088, 14.953], [3.792, 5.248, 12.874], [0.64, 10.018, 6.508], [0.274, 8.526, 6.017], [4.538, 0.976, 7.177], [0.756, 1.344, 9.952], [1.712, 7.989, 5.379], [10.398, 6.655, 11.806], [7.699, 7.886, 16.82], [2.23, 5.011, 21.124], [7.056, 9.8, 17.118], [10.203, 1.516, 20.918], [8.822, 0.142, 17.695], [2.231, 8.512, 21.127], [5.4, 1.663, 18.865], [10.041, 4.793, 18.875], [10.514, 1.58, 16.33], [1.986, 6.851, 17.695], [0.18, 8.23, 17.854], [3.696, 8.51, 22.524], [6.361, -0.232, 21.422], [7.476, 1.519, 21.125], [4.948, 5.017, 20.94], [6.361, 6.765, 21.423], [10.388, 0.486, 13.437], [4.991, -0.236, 22.897], [8.861, 6.488, 18.925], [7.806, 3.268, 22.941], [0.142, -0.48, 17.086], [6.211, 3.391, 19.368], [6.075, 7.078, 19.218], [7.473, 8.517, 21.128], [0.979, 4.288, 14.977], [3.696, 1.51, 22.524], [8.953, 1.516, 22.505], [10.245, 6.766, 22.872], [7.805, -0.232, 22.94], [10.202, 5.015, 20.917], [3.695, 5.011, 22.522], [4.948, 8.516, 20.941], [0.867, 6.548, 19.372], [2.145, 2.045, 18.293], [2.548, 6.76, 22.941], [4.469, 0.477, 14.723], [2.548, 3.261, 22.94], [4.992, 6.762, 22.898], [1.116, -0.239, 21.405], [3.828, 3.069, 18.816], [4.717, 4.93, 18.707], [1.116, 3.261, 21.403], [1.171, 0.322, 18.604], [2.548, -0.24, 22.945], [4.043, 2.145, 13.446], [8.953, 5.015, 22.505], [8.527, 2.079, 16.911], [2.729, 2.28, 16.398], [10.246, 3.262, 22.873], [1.01, 3.394, 19.233], [10.244, -0.235, 22.873], [4.992, 3.264, 22.899], [3.131, 5.143, 17.115], [4.949, 1.518, 20.942], [6.106, -0.359, 19.203], [7.332, -0.307, 15.226], [4.586, 8.461, 18.87], [8.781, 3.546, 18.104], [2.231, 1.509, 21.127], [3.535, -0.225, 16.393], [1.116, 6.762, 21.403], [8.952, 8.515, 22.505], [0.247, 2.215, 14.385], [7.475, 5.016, 21.126], [6.579, 1.448, 17.216], [3.583, 6.683, 19.031], [7.806, 6.765, 22.939], [6.361, 3.266, 21.423], [10.201, 8.515, 20.918], [5.158, 9.134, 16.935], [2.909, 8.625, 17.599], [0.368, 5.432, 17.147], [6.244, 2.12, 13.616], [9.8, 8.912, 15.268], [8.435, 7.67, 15.086], [2.108, 2.199, 13.777], [10.075, 7.54, 19.084], [0.95, 8.56, 14.566], [7.767, 3.149, 13.544], [3.755, 0.596, 18.205], [6.117, 5.227, 17.374], [1.442, 6.923, 15.485], [3.881, 4.368, 14.274], [6.205, 0.292, 13.992], [2.48, 6.139, 12.618], [7.303, 6.47, 17.938], [7.223, 4.797, 13.32], [4.246, 1.057, 11.961], [4.648, 10.195, 11.488], [8.674, 2.766, 15.081], [2.738, 4.024, 15.713]]}, "run_times": ["melt and quench of 2 cells with the learned potential PET-MAD, 64 runs (163 atoms): 2,956 to 6,486 s each on 4 vCPUs (AMD EPYC).", "r²SCAN relaxation, 128 runs (163 atoms): 114 to 1,093 s each on 16 vCPUs (AMD EPYC, Intel Xeon).", "HSE06 single point, 4 runs (163 atoms): 380 to 1,127 s each on 16 vCPUs (AMD EPYC, Intel Xeon)."]}